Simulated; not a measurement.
{"formula": "TiPd2", "space_group": "I4/mmm", "property": "Bader charges", "method": {"name": "r²SCAN, with Bader's analysis of the density", "program": "our DFT code", "known_error": "In our tests on over 100 crystals, our DFT code's and VASP's mean charges of an element differed by 0.01 e in the median, and by about 0.3 e at most, in perchlorates, where our DFT code's match a calculation with all the electrons."}, "notes": ["A Bader charge is not an oxidation state: in a salt it's usually smaller, and in an alloy it also counts how the atoms share the space.", "Our own script averages the atoms' charges, and gives any maximum of the density on a bond between two like atoms of a non-metal or metalloid to those atoms.", "Electrons between the atoms, as in an electride, count as an atom's unless the density has a maximum there."], "structure": {"cell": {"a": 3.244, "c": 8.681}, "sites": [["Ti", "2a", 0, 0, 0], ["Pd", "4e", 0, 0, 0.3429]], "relaxed_in": "r²SCAN", "starting_structure": "a calculated one from the Materials Project"}, "values": {"mean_charges_e": {"Ti": 1.55, "Pd": -0.77}, "mean_basin_volumes_Å3": {"Ti": 9.6, "Pd": 18.1}}, "ground_state": {"method": "r²SCAN", "program": "our DFT code", "energy_above_hull_meV_per_atom": 0, "magnetic_order": "none"}, "run_times": {"this_property": ["Our DFT code, r²SCAN single point with Bader charges (3 atoms, 4,608 k-points): 8 s on 4 vCPUs (AMD EPYC)."]}}